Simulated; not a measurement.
{"formula": "C10H8CoN8O2", "space_group": "P-1", "property": "refractive index and optical absorption", "method": {"name": "r²SCAN+rVV10 by independent particles, moved to HSE06's gap, without excitons, local fields, phonons or spin–orbit coupling", "program": "dft", "known_error": "We have no test on magnets, and in our tests on 54 other crystals with direct gaps over 1.2 eV, it missed the refractive index measured below the gap by 3% on average."}, "notes": ["The onsets share the error of HSE06's gap. In our tests on 44 magnetic insulators of 3d metals, HSE06 missed the measured gap, mostly an edge of absorption, by 0.7 eV on average, and was usually too wide.", "The remaining notes are on the crystal's structure and ground state.", "Without a U, the gap in r²SCAN+rVV10 of a compound with moments on an open d shell can be several times too narrow.", "r²SCAN+rVV10 can choose the wrong magnetic order, or give one to a crystal that really has none."], "caution": "Some of these results are doubtful; see the notes after them.", "values": {"refractive_index_at_long_wavelengths": 1.86, "electronic_permittivity": 3.44, "refractive_index_at_589_nm": 1.93, "refractive_index_at_589_nm_by_polarisation": {"at 34° from a": 1.66, "at 39° from b": 1.79, "at 29° from c": 2.27}, "birefringence_at_long_wavelengths": 0.52, "birefringence_at_589_nm": 0.607, "abbe_number": 14, "onset_of_direct_absorption_at_1_per_μm_eV": 3.15, "onset_above_band_gap_eV": 0.21, "onset_of_direct_absorption_at_10_per_μm_eV": 3.6, "direct_absorption_at_589_nm_per_μm": 0, "efficiency_of_an_ideal_solar_cell_0.5_μm_thick_by_direct_absorption_percent": 3.2}, "structure": {"cell": {"a": 7.191, "b": 8.929, "c": 10.458, "alpha": 71.32, "beta": 72.94, "gamma": 69.03}, "sites": [["Co", "1a", 0, 0, 0], ["Co", "1g", 0, 0.5, 0.5], ["C", "2i", 0.0165, 0.3342, 0.8168], ["C", "2i", 0.0623, 0.9484, 0.7109], ["C", "2i", 0.1022, 0.7836, 0.5703], ["C", "2i", 0.1094, 0.3, 0.0162], ["C", "2i", 0.3898, 0.1629, 0.3595], ["C", "2i", 0.4058, 0.67, 0.8654], ["C", "2i", 0.482, 0.9295, 0.2476], ["C", "2i", 0.486, 0.0929, 0.2491], ["C", "2i", 0.4977, 0.4002, 0.2452], ["C", "2i", 0.4964, 0.4385, 0.7492], ["O", "2i", 0.3101, 0.371, 0.4676], ["O", "2i", 0.3132, 0.8861, 0.9691], ["N", "2i", 0.0003, 1.0079, 0.8054], ["N", "2i", 0.0122, 0.6006, 0.2942], ["N", "2i", 0.045, 0.2452, 0.9394], ["N", "2i", 0.076, 0.688, 0.5285], ["N", "2i", 0.1464, 0.8947, 0.6008], ["N", "2i", 0.166, 0.3392, 0.0908], ["N", "2i", 0.3961, 0.3123, 0.3587], ["N", "2i", 0.4089, 0.8213, 0.8635], ["H", "2i", 0.3056, 0.1009, 0.4525], ["H", "2i", 0.3204, 0.6084, 0.958], ["H", "2i", 0.3492, 0.6404, 0.2774], ["H", "2i", 0.368, 0.1596, 0.7476], ["H", "2i", 0.3735, 0.8862, 0.3366], ["H", "2i", 0.4202, 0.379, 0.8486], ["H", "2i", 0.417, 0.4555, 0.6684], ["H", "2i", 0.441, 0.9362, 0.1528]], "relaxed_in": "r²SCAN+rVV10", "starting_structure": "a measured one from the Crystallography Open Database"}, "ground_state": {"method": "r²SCAN+rVV10", "program": "dft", "energy_above_hull_meV_per_atom": 370, "magnetic_order": "antiferromagnetic"}, "notes_on_the_results": {"notes": ["Every transition is moved up by 1.54 eV, which makes the least direct gap 2.98 eV, as in HSE06. The band gap in HSE06 is 2.94 eV, and without phonons nothing is absorbed between the two.", "The transition across r²SCAN+rVV10's least direct gap is forbidden or nearly so: its Kane energy 2|p|²/m is under 0.01 eV. The first transition at that point whose mean Kane energy is 1 eV or more lies 2.19 eV higher.", "Some polarisation reaches 1 per μm at 3.11 eV, and at 3.28 eV all of them do, a spread of 0.18 eV. The first polarisation lies at 36° from b and the last at 14° from a, 86° apart.", "Up to 10 eV, the mean ε₂, smoothed by 0.1 eV, has 5 peaks, of which the lowest in energy and the most prominent are 2.7 at 3.8 eV, 1.7 at 4.7 eV, 3.0 at 6.8 eV and 4.2 at 7.9 eV.", "Sunlight (AM1.5G) offers 2.2 mA/cm² above the band gap of 2.94 eV, of which a film 500 nm thick on a mirror, with no reflection at its front, absorbs 1.3. With only the radiative loss of a perfect absorber with that gap, a film's efficiency would be 3.2%. That is as uncertain as the absorption near the edge.", "The shift exceeds the gap that it corrects, so the strength of the absorption near the edge is uncertain. Where that absorption is strong, the index is uncertain too, even at long wavelengths. In a magnet one shift for all transitions is crude, and those within an ion's own shell, which colour many such crystals, are missing.", "The remaining notes are on the crystal's structure and ground state.", "Its volume ends 6% smaller than in the measured structure from which it began."]}, "run_times": {"this_property": ["HSE06 single point with band energies (116 atoms, 4 k-points, bands at 8 k-points, spin-polarised): 2.6 min on 32 vCPUs (AMD EPYC).", "r²SCAN+rVV10 single point with independent-particle optics (116 atoms, 40 k-points, 534 bands, k·p interpolation between the k-points, spin-polarised): 5.8 min on 16 vCPUs (AMD EPYC).", "r²SCAN+rVV10 single point with independent-particle optics (116 atoms, 40 k-points, 1 k-point for the optics, 158 empty bands, spin-polarised): 19 min on 16 vCPUs (AMD EPYC).", "Together these used 8.0 vCPU-hours."]}}